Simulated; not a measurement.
{"formula": "MgGa2V3O8", "space_group": "C2/m", "property": "plasma frequency and Fermi velocity", "method": {"name": "r²SCAN+U (U = 1 eV on V)", "program": "The DFT code and BoltzTraP2 26.3.1", "known_error": "In our tests on 28 metals, its plasma frequencies missed the measured ones by 13% in the median and were mostly too high, most of all in the magnets Fe and FeSn, at 1.7 and 2.6 times the measured."}, "notes": ["BoltzTraP2 interpolated the bands from 12444 irreducible k-points. The sums over the Fermi surface are at 300 K, without spin–orbit coupling. The plasma frequency is Drude's, unscreened. All electrons are taken to have one mean free path λ, which isn't calculated. Correlations that make electrons heavier are left out.", "These figures depend on the U, and this method can leave a real Mott insulator metallic.", "These are the figures of the magnetic order that is given, and can change much with that order.", "The remaining notes are on the crystal's structure and ground state.", "r²SCAN+U can choose the wrong magnetic order, or give one to a crystal that really has none."], "caution": "Some of these results are doubtful; see the notes after them.", "structure": {"cell": {"a": 10.276, "b": 5.799, "c": 5.936, "beta": 124.58}, "sites": [["Mg", "2a", 0, 0, 0], ["Ga", "4i", 0.3736, 0, 0.1289], ["V", "2c", 0, 0, 0.5], ["V", "4f", 0.25, 0.25, 0.5], ["O", "4i", 0.2423, 0, 0.2501], ["O", "4i", 0.2465, 0, 0.7441], ["O", "8j", 0.0027, 0.2396, 0.2597]], "relaxed_in": "r²SCAN+U (U = 1 eV on V)", "starting_structure": "a guess, made by putting other elements into another crystal's structure, and relaxing or resizing it with learned potentials"}, "values": {"plasma_frequency_eV": 1.09, "rms_fermi_velocity_1e5_m_per_s": 2.92, "resistivity_times_mean_free_path_1e-16_ohm_m2": 129, "lowest_plasma_frequency_eV": 0.03, "highest_plasma_frequency_eV": 1.89, "resistivity_times_mean_free_path_along_best_axis_1e-16_ohm_m2": 43.1, "resistivity_times_mean_free_path_along_worst_axis_1e-16_ohm_m2": null}, "ground_state": {"method": "r²SCAN+U", "program": "dft", "energy_above_hull_meV_per_atom": 1, "magnetic_order": "antiferromagnetic"}, "notes_on_the_results": {"notes": ["The plasma frequency is 1.89 eV along b, 0.04 at 10° from a and 0.03 at 10° from the normal to the ab plane, with a root mean square of 1.09. On their own k-mesh, these sums have 0.056 states per eV and atom at the Fermi level.", "The resistivity times λ is 43.1 × 10⁻¹⁶ Ω m² along b, 54000 at 10° from a and over 100000 at 10° from the normal to the ab plane, with a harmonic mean of 129. A product of over 999 isn't given as a value, since it is only rough, and the k-mesh's noise can make it far too low.", "A plasma frequency under 0.2 eV may be mostly the k-mesh's noise.", "Its free electrons move almost only along one direction. Such a metal often opens a gap by a Peierls distortion, which needs a larger cell or less symmetry than the relaxation allows.", "In this method it has few carriers, whose number rests on a slight overlap of the bands, so these figures are only rough.", "The remaining notes are on the crystal's structure and ground state.", "The crystal comes out as a metal with its U, which suits insulators: a U favours moments, and an order of charges or orbitals that would open a gap can be missed."]}, "run_times": {"this_property": ["r²SCAN+U single point with band energies, 29 runs (28 atoms, 147 k-points, spin-polarised): from 74 s (bands at 320 k-points) to 7.1 min (bands at 848 k-points) on 16 vCPUs, summing to 85 min.", "BoltzTraP2, band interpolation and Boltzmann transport, 4 runs (28 atoms, 6 bands): from 3 s (78 irreducible k-points) to 10 s (1,593 irreducible k-points) on 4 vCPUs (Intel Xeon), summing to 19 s.", "BoltzTraP2, band interpolation and Boltzmann transport, 2 runs (28 atoms, 6 bands): 53 s (4,242 irreducible k-points) and 8.1 min (12,444 irreducible k-points) on 32 vCPUs.", "Together these used 27 vCPU-hours."]}}